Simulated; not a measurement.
{"formula": "TlMnF6", "space_group": "P-1", "property": "Bader charges", "method": {"name": "r²SCAN+U (U = 1.7 eV on Mn), with Bader's analysis of the density", "program": "our DFT code", "known_error": "In our tests on over 100 crystals, our DFT code's and VASP's mean charges of an element differed by 0.01 e in the median, and by about 0.3 e at most, in perchlorates, where our DFT code's match a calculation with all the electrons."}, "notes": ["A Bader charge is not an oxidation state: in a salt it's usually smaller, and in an alloy it also counts how the atoms share the space.", "Our own script averages the atoms' charges, and gives any maximum of the density on a bond between two like atoms of a non-metal or metalloid to those atoms.", "The values leave out spin–orbit coupling.", "The remaining notes are on the crystal's structure and ground state.", "In our tests on five chlorides and bromides, the gap in r²SCAN with a U was up to 1.5 eV too narrow. We have tested no fluoride, whose gap may be several eV too narrow.", "r²SCAN+U can choose the wrong magnetic order, or give one to a crystal that really has none."], "structure": {"cell": {"a": 5.066, "b": 5.15, "c": 5.579, "alpha": 65.61, "beta": 63.41, "gamma": 62.55}, "sites": [["Tl", "1a", 0, 0, 0], ["Mn", "1h", 0.5, 0.5, 0.5], ["F", "2i", 0.1334, 0.4138, 0.7327], ["F", "2i", 0.2565, 0.8905, 0.2524], ["F", "2i", 0.4257, 0.7273, 0.7242]], "relaxed_in": "r²SCAN+U (U = 1.7 eV on Mn)", "starting_structure": "a calculated one from the Alexandria database"}, "values": {"mean_charges_e": {"Tl": 2.0, "Mn": 2.08, "F": -0.68}, "mean_basin_volumes_Å3": {"Tl": 15.2, "Mn": 7.5, "F": 14.8}}, "ground_state": {"method": "r²SCAN+U", "program": "our DFT code", "energy_above_hull_meV_per_atom": 24, "magnetic_order": "antiferromagnetic"}, "run_times": {"this_property": ["Our DFT code, r²SCAN+U single point with Bader charges (16 atoms, 196 k-points, spin-polarised): 43 s on 16 vCPUs (Intel Xeon)."]}}